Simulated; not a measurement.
{"material": "amorphous SiO₂/largely crystalline HfO₂ with an oxide layer of 75% Sc and 25% C", "family": "dipole layers between amorphous silica and largely crystalline hafnia", "design": {"dopant": "Sc", "codopant": "C", "share": 25}, "added_cations_1e14_per_cm2": {"C": 1.81, "Sc": 5.44}, "method": "Learned potentials made this structure. NEP89 quenched the two films, and PET-MAD relaxed them, and then, with every mass set to 25 u, melted the middle of the stack at 5000 K, held it at 3200 K for 4.5 ps, cooled it to 1400 K in 9 ps and then to 100 K, and relaxed it. r²SCAN at 500 eV (PAW, Γ point, dipole correction) then relaxed it for up to 12 steps, towards 0.12 eV/Å. Atoms tagged 0 stayed where the potentials put them, and those tagged 2 moved as one body. The undoped stacks' and crystalline oxides' values were calculated beforehand in the DFT code, with the same PAW files. A threshold shift is the vacuum step of a blank, which is the same stack with a layer of HfO₂, less this stack's. In trials with C alone, no chain of bonds joined the silica to the hafnia in 12 of 16 cells. The shift of such a cell is that of two separate faces with the oxide between them, and not of a bonded gate stack. About half of the carbon was free CO₂.", "check_against_measurements": "This method missed its check: for six elements, differences between mean shifts were 0.32 V off, where 0.25 was allowed and predicting no change gives 0.44. That supports a large change's direction, and not its size. The other quantities are unchecked. No measured shift was compared for C. Measured with Sc alone, in other stacks: −0.05 V for a whole film of its oxide, with fixed charge taken out (Adachi et al., ECS Transactions 11(4), 157, 2007).", "limits": "There is no silicon channel, gate metal or fixed charge, and the layer was put at the interface by hand. The potentials have no explicit long-range electrostatics. PET-MAD's energies favour large dipoles more than r²SCAN's do, so it probably exaggerates differences between layers. The slab's free faces can set its gap. The melt's height is fixed by an assumed volume for each oxide, which the added thickness mostly repeats.", "note": "This is one small glass. Its step scatters from glass to glass by 0.6 to 1.2 V, depending on the layer, so only the mean of many is a prediction. A state's shares are as the DFT code divides it among the atoms, and another division would give other shares.", "zero_of_the_shifts": "The blank only adds HfO₂ to HfO₂, which should shift nothing, yet its vacuum step lies 0.26 ± 0.05 V from that of the stack with no layer, for an unknown cause. So the zero of these shifts is unsure by about that much, and those from the blank were mostly more negative than the measured ones. This layer's mean shift is negative from the blank and positive from the stack with no layer, so the calculation doesn't show which way it moves a threshold.", "threshold_shift_of_all_cells_V": {"mean": -0.112, "standard_error": 0.085, "cells": 128, "mean_from_the_stack_with_no_layer": 0.152}, "r2SCAN": {"vacuum_step_hafnia_less_silica_eV": -1.205, "slab_gap_eV": 4.181, "highest_filled_state_shares": {"Si": 0.0, "O": 0.95, "Hf": 0.05, "Sc": 0.0, "C": 0.0}, "lowest_empty_state_shares": {"Si": 0.0, "O": 0.38, "Hf": 0.38, "Sc": 0.24, "C": 0.01}, "threshold_shift_V": -0.062, "largest_force_left_eV_per_angstrom": 0.109, "dopants": {"C": {"effective_coordination_number": 2.97, "oxygen_bond_angstrom": 1.283, "share_of_its_oxygens_on_Si": 0.0, "share_of_its_oxygens_on_Hf": 0.33}, "Sc": {"effective_coordination_number": 4.36, "oxygen_bond_angstrom": 2.047, "share_of_its_oxygens_on_Si": 0.33, "share_of_its_oxygens_on_Hf": 0.43}}, "Si_O_Si_bridges": 44, "oxygens_on_one_Si": 8, "O_O_bonds": 0}, "structure_from_the_learned_potentials": {"cell_angstrom": [10.5, 10.5, 29.0], "elements": "Si O Si O O O O O O Si O O Si O O O Si O O O Si O O O Si O O O O O Si O Si Si Si Si Si Si O O O O O Si Si O O O Si O O Si O Si Si O O Si O Si O O O O Si O O O O O Si O O O O Hf O O O O Hf O O Hf O Hf Hf O O O O O Hf O Hf O Hf O Hf Hf Hf O Hf O Hf O Hf O Hf O O Hf O O Hf O Hf O O O O O O Hf Hf Hf Hf O O O O Hf O O O O O O O O O Hf O O Sc O O Sc Sc O O Sc O C O O O O O Sc Sc C O O O", "tags": "110101100111101110000000111110101111000111001001001010011001101110010001122221121222121211112112111212122211222112112211121112211222222211112212111111111111111111111", "positions_angstrom": [[10.285, 3.756, 13.397], [9.393, 2.622, 12.605], [9.562, 9.841, 6.445], [10.289, 7.192, 11.822], [8.583, 8.67, 5.837], [1.028, 4.065, 12.379], [1.667, 1.658, 11.916], [3.155, 3.699, 8.0], [9.185, 4.072, 5.74], [3.959, 5.24, 11.335], [2.3, 0.029, 10.044], [0.208, 9.845, 11.451], [7.557, 7.98, 9.671], [2.905, 9.26, 7.733], [3.977, 8.571, 10.054], [5.71, 3.07, 9.974], [2.606, 9.089, 9.341], [1.441, 1.63, 7.436], [7.373, 2.01, 5.92], [2.531, 6.176, 7.45], [7.741, 3.559, 6.371], [5.068, 5.57, 7.73], [2.299, 7.861, 5.509], [6.284, 1.317, 8.191], [1.66, 0.078, 11.559], [1.355, 3.112, 9.776], [9.088, 8.444, 9.919], [5.54, 5.256, 11.679], [6.809, 2.361, 12.592], [8.574, 0.166, 7.462], [5.042, 9.139, 11.16], [7.752, 3.458, 8.027], [4.015, 7.238, 13.49], [6.933, 2.518, 9.106], [7.091, 5.667, 11.4], [8.092, 2.784, 11.664], [7.122, 0.737, 6.935], [2.515, 6.272, 5.832], [0.587, 4.054, 7.456], [2.927, 7.821, 14.547], [8.002, 4.357, 11.331], [3.533, 5.656, 9.845], [2.121, 0.061, 5.532], [1.067, 1.28, 5.867], [9.282, 6.731, 13.025], [4.037, 5.784, 5.356], [10.129, 0.573, 5.532], [1.302, 8.162, 9.769], [3.575, 5.255, 8.284], [0.416, 9.106, 6.957], [7.712, 6.637, 12.546], [7.108, 8.424, 6.536], [9.624, 5.223, 13.527], [5.492, 5.781, 6.169], [1.964, 9.177, 6.407], [6.526, 8.864, 10.554], [4.913, 0.207, 11.49], [1.657, 3.068, 8.172], [7.347, 8.009, 8.095], [1.8, 3.136, 11.328], [7.263, 6.425, 10.005], [6.373, 9.893, 6.376], [3.291, 6.191, 12.45], [3.385, 3.666, 11.441], [10.482, 8.393, 10.734], [0.985, 2.749, 5.158], [1.237, 5.369, 5.284], [8.051, 2.009, 10.237], [6.233, 7.219, 5.903], [6.572, 4.59, 5.843], [0.334, 4.105, 5.855], [9.358, 7.815, 14.204], [5.556, 0.195, 15.047], [2.431, 8.178, 22.022], [0.668, 3.245, 23.837], [4.18, 7.064, 22.308], [5.926, 5.658, 21.823], [10.268, 9.422, 19.221], [4.301, 1.478, 20.153], [7.684, 0.438, 23.774], [5.966, 0.426, 19.576], [4.176, 3.249, 23.835], [0.674, 0.436, 23.78], [4.174, 1.814, 22.31], [0.39, 4.9, 18.627], [0.68, 7.062, 22.315], [9.501, 7.937, 16.159], [7.672, 3.247, 23.833], [6.434, 1.329, 17.804], [7.533, 6.91, 20.199], [1.194, 1.957, 17.059], [0.914, 8.535, 16.765], [9.422, 4.397, 23.41], [7.809, 1.508, 15.446], [5.968, 5.422, 19.711], [2.418, 0.401, 21.825], [9.515, 5.923, 19.599], [0.213, 6.2, 16.005], [7.558, 2.954, 18.429], [2.422, 4.396, 23.41], [1.463, 8.652, 18.711], [5.924, 2.929, 22.015], [9.444, 0.557, 19.716], [4.172, 5.688, 23.776], [0.67, 1.811, 22.308], [4.186, 8.497, 23.837], [7.246, 8.121, 18.596], [0.796, 6.981, 20.164], [5.925, 4.398, 23.404], [7.68, 8.497, 23.835], [5.93, 8.181, 22.013], [2.091, 6.842, 16.106], [0.659, 1.631, 20.156], [9.423, 5.657, 21.829], [2.373, 5.556, 19.614], [7.589, 1.758, 20.137], [9.433, 9.65, 23.406], [9.433, 8.179, 22.022], [6.027, 6.533, 18.015], [3.368, 1.692, 17.228], [7.7, 9.754, 19.731], [0.685, 8.494, 23.842], [4.192, 6.344, 20.164], [6.923, 10.387, 16.408], [2.522, 1.705, 19.256], [7.675, 1.813, 22.304], [5.933, 9.646, 23.405], [6.666, 4.096, 15.599], [2.297, 0.911, 15.412], [5.927, 0.404, 21.823], [7.671, 5.69, 23.782], [7.68, 7.064, 22.309], [4.176, 0.438, 23.778], [2.421, 2.925, 22.025], [9.428, 0.404, 21.818], [2.416, 5.653, 21.827], [9.071, 9.982, 16.322], [2.574, 6.966, 18.089], [2.745, 3.713, 19.266], [5.072, 6.51, 14.469], [0.674, 5.686, 23.787], [2.431, 9.647, 23.41], [8.074, 4.526, 19.561], [9.422, 2.932, 22.017], [4.994, 2.137, 11.589], [5.762, 9.474, 18.146], [9.036, 7.209, 18.088], [6.188, 6.572, 15.984], [3.725, 0.247, 14.017], [0.028, 3.146, 14.889], [2.508, 9.922, 12.732], [9.713, 1.382, 16.087], [8.048, 5.795, 15.736], [7.796, 4.572, 15.994], [9.206, 1.678, 18.02], [2.547, 10.196, 18.835], [7.269, 8.265, 16.398], [8.593, 3.898, 16.746], [2.41, 4.916, 16.219], [0.658, 4.287, 16.623], [6.168, 2.214, 14.505], [2.335, 1.518, 16.523], [4.811, 8.365, 12.601], [5.769, 3.774, 18.734], [4.395, 2.047, 13.576]]}, "structure_after_r2SCAN": {"cell_angstrom": [10.5, 10.5, 29.0], "elements": "Si O Si O O O O O O Si O O Si O O O Si O O O Si O O O Si O O O O O Si O Si Si Si Si Si Si O O O O O Si Si O O O Si O O Si O Si Si O O Si O Si O O O O Si O O O O O Si O O O O Hf O O O O Hf O O Hf O Hf Hf O O O O O Hf O Hf O Hf O Hf Hf Hf O Hf O Hf O Hf O Hf O O Hf O O Hf O Hf O O O O O O Hf Hf Hf Hf O O O O Hf O O O O O O O O O Hf O O Sc O O Sc Sc O O Sc O C O O O O O Sc Sc C O O O", "tags": "110101100111101110000000111110101111000111001001001010011001101110010001122221121222121211112112111212122211222112112211121112211222222211112212111111111111111111111", "positions_angstrom": [[10.376, 3.692, 13.297], [9.487, 2.578, 12.486], [9.562, 9.841, 6.445], [10.354, 7.068, 11.684], [8.583, 8.67, 5.837], [1.117, 4.059, 12.313], [1.734, 1.618, 11.91], [3.155, 3.699, 8.0], [9.185, 4.072, 5.74], [4.011, 5.217, 11.313], [2.337, 0.022, 10.024], [0.281, 9.769, 11.46], [7.632, 7.992, 9.652], [2.905, 9.26, 7.733], [4.068, 8.6, 10.018], [5.74, 3.068, 9.978], [2.669, 9.087, 9.336], [1.441, 1.63, 7.436], [7.373, 2.01, 5.92], [2.531, 6.176, 7.45], [7.741, 3.559, 6.371], [5.068, 5.57, 7.73], [2.299, 7.861, 5.509], [6.284, 1.317, 8.191], [1.724, 0.032, 11.547], [1.379, 3.075, 9.772], [9.17, 8.437, 9.863], [5.598, 5.237, 11.619], [6.894, 2.375, 12.579], [8.574, 0.166, 7.462], [5.145, 9.153, 11.115], [7.752, 3.458, 8.027], [4.201, 7.211, 13.425], [6.945, 2.507, 9.098], [7.151, 5.639, 11.35], [8.151, 2.761, 11.606], [7.122, 0.737, 6.935], [2.515, 6.272, 5.832], [0.587, 4.054, 7.456], [3.196, 7.877, 14.504], [8.055, 4.326, 11.236], [3.537, 5.65, 9.844], [2.121, 0.061, 5.532], [1.067, 1.28, 5.867], [9.377, 6.64, 12.919], [4.037, 5.784, 5.356], [10.129, 0.573, 5.532], [1.39, 8.132, 9.745], [3.575, 5.255, 8.284], [0.416, 9.106, 6.957], [7.787, 6.582, 12.51], [7.108, 8.424, 6.536], [9.67, 5.129, 13.435], [5.492, 5.781, 6.169], [1.964, 9.177, 6.407], [6.635, 8.922, 10.522], [4.979, 0.2, 11.526], [1.657, 3.068, 8.172], [7.347, 8.009, 8.095], [1.877, 3.089, 11.303], [7.312, 6.444, 9.985], [6.373, 9.893, 6.376], [3.382, 6.19, 12.431], [3.454, 3.637, 11.43], [10.558, 8.342, 10.689], [0.985, 2.749, 5.158], [1.237, 5.369, 5.284], [8.066, 1.957, 10.2], [6.233, 7.219, 5.903], [6.572, 4.59, 5.843], [0.334, 4.105, 5.855], [9.546, 7.747, 14.057], [5.774, 0.092, 14.917], [2.724, 8.033, 21.837], [0.96, 3.1, 23.652], [4.472, 6.919, 22.124], [6.218, 5.513, 21.638], [10.52, 9.317, 19.019], [4.571, 1.359, 19.966], [7.977, 0.293, 23.589], [6.231, 0.301, 19.404], [4.468, 3.104, 23.65], [0.967, 0.291, 23.595], [4.466, 1.668, 22.126], [0.669, 4.785, 18.448], [0.972, 6.916, 22.13], [9.751, 7.815, 16.003], [7.964, 3.102, 23.648], [6.677, 1.208, 17.639], [7.82, 6.784, 20.024], [1.422, 1.903, 16.912], [1.159, 8.421, 16.611], [9.715, 4.252, 23.225], [8.007, 1.456, 15.341], [6.257, 5.29, 19.528], [2.711, 0.256, 21.64], [9.792, 5.786, 19.421], [0.481, 6.099, 15.81], [7.817, 2.832, 18.235], [2.714, 4.251, 23.225], [1.72, 8.552, 18.536], [6.216, 2.784, 21.83], [9.721, 0.457, 19.529], [4.465, 5.543, 23.592], [0.962, 1.666, 22.123], [4.479, 8.352, 23.652], [7.537, 8.009, 18.435], [1.07, 6.859, 19.988], [6.217, 4.253, 23.219], [7.972, 8.352, 23.65], [6.223, 8.036, 21.829], [2.349, 6.743, 15.961], [0.94, 1.516, 19.969], [9.715, 5.512, 21.644], [2.663, 5.451, 19.44], [7.865, 1.646, 19.951], [9.725, 9.504, 23.221], [9.726, 8.034, 21.837], [6.305, 6.424, 17.862], [3.595, 1.586, 17.005], [7.98, 9.643, 19.548], [0.977, 8.349, 23.658], [4.482, 6.217, 19.982], [7.163, 10.265, 16.247], [2.792, 1.605, 19.059], [7.968, 1.668, 22.119], [6.225, 9.501, 23.22], [6.916, 4.098, 15.554], [2.427, 0.793, 15.252], [6.22, 0.259, 21.638], [7.963, 5.545, 23.597], [7.972, 6.919, 22.124], [4.469, 0.293, 23.594], [2.714, 2.78, 21.84], [9.721, 0.259, 21.634], [2.709, 5.508, 21.642], [9.306, 9.875, 16.123], [2.847, 6.868, 17.925], [3.02, 3.611, 19.08], [5.25, 6.414, 14.351], [0.966, 5.541, 23.602], [2.724, 9.502, 23.226], [8.345, 4.391, 19.386], [9.714, 2.786, 21.832], [5.065, 2.139, 11.62], [6.02, 9.341, 17.999], [9.319, 7.082, 17.926], [6.415, 6.455, 15.848], [3.926, 0.114, 13.909], [0.195, 3.052, 14.749], [2.614, 9.852, 12.666], [9.943, 1.266, 15.899], [8.325, 5.775, 15.615], [8.078, 4.559, 15.902], [9.458, 1.559, 17.827], [2.801, 10.099, 18.632], [7.517, 8.148, 16.254], [8.886, 3.878, 16.624], [2.676, 4.816, 16.035], [0.922, 4.179, 16.452], [6.303, 2.155, 14.51], [2.529, 1.424, 16.343], [4.978, 8.331, 12.53], [6.036, 3.663, 18.527], [4.522, 1.989, 13.594]]}, "run_times": ["melt and quench of 2 cells with the learned potential PET-MAD, 64 runs (165 atoms): 2,082 to 5,912 s each on 4 vCPUs (AMD EPYC, Intel Xeon).", "r²SCAN relaxation, 128 runs (165 atoms): 123 to 1,053 s each on 16 vCPUs (AMD EPYC, Intel Xeon).", "HSE06 single point, 4 runs (165 atoms): 531 to 640 s each on 16 vCPUs (AMD EPYC, Intel Xeon)."]}